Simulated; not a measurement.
{"formula": "Y7ScO12", "space_group": "C2/c", "property": "lattice thermal conductivity", "of": {"temperature_K": 300}, "method": {"name": "the phonons' Boltzmann equation with three-phonon, four-phonon and isotope scattering, and wave-like tunnelling between branches, on forces from r²SCAN", "program": "The DFT code, phono3py 4.13 and FourPhonon 1.3, with our own scripts for the force constants", "known_error": "In our test of r²SCAN near 300 K on 44 crystals that are bonded in three dimensions, it lay typically 13% above single crystals' measured values and 50% above polycrystals', and one in ten was off by a factor of 2."}, "notes": ["The conductivity is the ordered model's. Scattering by disorder is left out, so the disordered alloy's may be several times lower, above all where it mixes unlike masses.", "The conductivity is a mean over directions, for the perfect lattice as it is at 0 K, whether or not that survives to this temperature.", "The force constants were fitted to the forces in 70 randomly displaced supercells, with Born charges found by perturbation theory with r²SCAN.", "The strongest bonds set the cubic forces' share, which says little of a loosely held atom.", "The carriers' medians are weighted by the heat that each mode carries, and that of the free path needn't be the product of the other two. These medians follow whichever modes still carry the heat, so more scattering can raise them.", "Branches are counted from the lowest at each wavevector.", "The phonons' mesh has 150 wavevectors, and a listed mode's share of the heat is that of all its equivalent wavevectors together. The modes nearest Γ also stand for the longer waves that the mesh misses, so their shares, and those of the lowest frequencies, depend on the mesh.", "Tunnelling between branches is in the conductivity, and is left out of the shares of the heat and of the medians. Tunnelling isn't calculated again for any figure in grains, with one isotope or without four-phonon scattering.", "The grains' walls are taken to scatter every phonon.", "Wavevectors q are in the reciprocal axes of the conventional cell.", "The remaining notes are on the crystal's structure and ground state.", "The gap in r²SCAN is typically 20 to 30% too narrow, by our tests."], "values": {"conductivity_W_per_m_K": 9.7, "conductivity_by_axis_W_per_m_K": {"a": 9.5, "b": 9.5, "c": 9.7}, "principal_conductivities_W_per_m_K": [9.4, 9.5, 10], "isotopically_pure_conductivity_W_per_m_K": 9.8, "conductivity_in_100_nm_grains_W_per_m_K": 5.4, "lattice_thermal_diffusivity_mm2_per_s": 4.3, "isochoric_heat_capacity_MJ_per_m3_K": 2.29, "heat_carriers": {"median_free_path_nm": 100, "median_speed_km_per_s": 3.4, "median_lifetime_ps": 20, "percent_of_heat_capacity_that_carries_half_the_heat": 0.54}, "frequency_below_which_heat_is_carried_cm-1": {"50%": 67, "90%": 137}, "percent_of_heat_by_frequency_cm-1": {"0 to 40": 21, "40 to 60": 23, "60 to 80": 24, "80 to 100": 12, "100 to 120": 7, "120 to 140": 3, "140 to 160": 3, "160 to 180": 2, "180 to 200": 1, "over 200": 4}, "percent_of_heat_by_branch": {"1": 27, "2": 25, "3": 25, "4": 4, "5": 2, "6": 2, "7 to 120": 16}, "modes_that_carry_the_most_heat": [{"branch": 3, "at": "q = (0, 1/5, 0)", "equivalent_wavevectors": 2, "frequency_cm-1": 43, "speed_km_per_s": 6.8, "lifetime_ps": 55, "percent_of_heat": 3.7}, {"branch": 3, "at": "q = (1/3, 0, −1/5)", "equivalent_wavevectors": 2, "frequency_cm-1": 53, "speed_km_per_s": 6.8, "lifetime_ps": 34, "percent_of_heat": 3.0}, {"branch": 3, "at": "q = (1/3, 1/5, −1/5)", "equivalent_wavevectors": 4, "frequency_cm-1": 70, "speed_km_per_s": 6.8, "lifetime_ps": 20, "percent_of_heat": 2.8}, {"branch": 3, "at": "q = (0, 0, 1/5)", "equivalent_wavevectors": 2, "frequency_cm-1": 62, "speed_km_per_s": 6.7, "lifetime_ps": 26, "percent_of_heat": 2.6}, {"branch": 3, "at": "q = (0, 1/5, 1/5)", "equivalent_wavevectors": 4, "frequency_cm-1": 77, "speed_km_per_s": 6.7, "lifetime_ps": 16, "percent_of_heat": 2.5}, {"branch": 1, "at": "q = (1/3, 0, −1/5)", "equivalent_wavevectors": 2, "frequency_cm-1": 26, "speed_km_per_s": 3.5, "lifetime_ps": 110, "percent_of_heat": 2.5}, {"branch": 3, "at": "q = (1/3, 0, 0)", "equivalent_wavevectors": 2, "frequency_cm-1": 72, "speed_km_per_s": 6.6, "lifetime_ps": 26, "percent_of_heat": 2.3}, {"branch": 1, "at": "q = (0, 0, 1/5)", "equivalent_wavevectors": 2, "frequency_cm-1": 31, "speed_km_per_s": 3.4, "lifetime_ps": 87, "percent_of_heat": 2.2}], "heat_capacity_weighted_anharmonic_linewidth_percent_of_frequency": 1.5, "cubic_forces_at_classical_thermal_displacements_percent_of_harmonic": 14, "four_phonon_percent_of_heat_carrying_phonons_scattering": 2, "tunnelling_percent_of_conductivity": 7}, "structure": {"cell": {"a": 14.833, "b": 10.518, "c": 10.51, "beta": 134.84}, "sites": [["Y", "4a", 0, 0, 0], ["Y", "4e", 0, 0.2203, 0.25], ["Y", "4e", 0, 0.7117, 0.25], ["Y", "8f", 0.216, 0.2514, 0.7176], ["Y", "8f", 0.2461, 0.4981, 0.5302], ["Sc", "4b", 0, 0.5, 0], ["O", "8f", 0.0903, 0.3738, 0.4571], ["O", "8f", 0.1003, 0.1314, 0.7436], ["O", "8f", 0.1262, 0.364, 0.0338], ["O", "8f", 0.1314, 0.1403, 0.2296], ["O", "8f", 0.1356, 0.41, 0.7628], ["O", "8f", 0.1408, 0.1008, 0.5104]], "relaxed_in": "r²SCAN", "starting_structure": "an ordered model of a disordered alloy, made by putting other elements into a structure from the Materials Project or the Crystallography Open Database and relaxing it with the learned potential PET-OMat"}, "ground_state": {"method": "r²SCAN", "program": "dft", "energy_above_hull_meV_per_atom": 14, "magnetic_order": "none"}, "notes_on_the_results": {"notes": ["The direction of the lowest principal value lies 9° from a.", "The conductivity would be 2% higher without four-phonon scattering, and unchanged in the relaxation-time approximation.", "Our own correction for the longest sound waves, which phono3py's mesh samples poorly, gives 17% of the conductivity.", "A separate calculation of its harmonic spectrum, by frozen waves, found no imaginary mode at its own wavevectors."]}, "run_times": {"this_property": ["Drawing of randomly displaced supercells: 6 s on 4 vCPUs (AMD EPYC).", "r²SCAN single point, 74 runs: from 14 s (200 atoms, 1 k-point) to 69 s (200 atoms, 4 k-points) on 16 vCPUs (AMD EPYC), summing to 36 min.", "r²SCAN DFPT permittivity and Born charges with their ground state (40 atoms, 24 k-points, further k-points of its own for the field's response): 36 s on 16 vCPUs (AMD EPYC).", "phono3py and FourPhonon, phonon Boltzmann transport with three-phonon scattering and randomly sampled four-phonon processes, after a fit of force constants to given forces (40 atoms, 150 three-phonon q-points): 18 min on 16 vCPUs (Intel Xeon).", "Together these used 14 vCPU-hours."]}}